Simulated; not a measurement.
{"formula": "SrB4O7", "space_group": "Pmn2_1", "property": "phonon spectrum", "method": {"name": "harmonic phonons by finite displacements in r²SCAN", "program": "The DFT code for the forces and phonopy 4.13 for the interpolation, with our own scripts for the force constants and sums", "known_error": "In our tests of r²SCAN on insulators without moments, the highest optical frequency at Γ, without any longitudinal shift, was typically 1.3% from the measured one (91 crystals) and the entropy at 298 K 1.2% (62), with nine in ten within about 6 and 4%, but one soft polar mode was 30% too low."}, "notes": ["The force constants are from frozen waves at 10 distinct wavevectors, on a superlattice that is at least 12 Å across.", "The LO–TO splitting is from Born charges and ε∞ found by perturbation theory with r²SCAN.", "The optical frequencies at Γ are without the shift of the longitudinal modes.", "The sums over the modes are given whether or not the crystal survives to each temperature, and leave out anharmonicity and thermal expansion.", "An instability between the calculated wavevectors could be missed, as could a weak one to a uniform strain.", "The Debye temperature is that of a Debye spectrum with the same mean frequency, and can lie far from the usual one, which rests on the sound waves.", "The dispersion's lines are in the reciprocal axes of the conventional cell, and run from Γ up to the wave that doubles the primitive cell. A point with * is interpolated, which is least sure for the lowest branches, and can make a real mode imaginary. At ζ = 0 the longitudinal modes have their shift for that direction.", "Wavevectors q are in the reciprocal axes of the conventional cell.", "The remaining notes are on the crystal's structure and ground state.", "The gap in r²SCAN is typically 20 to 30% too narrow, by our tests."], "structure": {"cell": {"a": 10.719, "b": 4.429, "c": 4.238}, "sites": [["Sr", "2a", 0, 0.2117, 0], ["B", "4b", 0.1217, 0.674, 0.4707], ["B", "4b", 0.249, 0.8218, 0.9954], ["O", "2a", 0, 0.7722, 0.5766], ["O", "4b", 0.1355, 0.7266, 0.1346], ["O", "4b", 0.1414, 0.357, 0.5421], ["O", "4b", 0.2223, 0.868, 0.6383]], "relaxed_in": "r²SCAN", "starting_structure": "a measured one from the Crystallography Open Database"}, "values": {"has_imaginary_modes": false, "highest_frequency_cm-1": 1348, "optical_frequencies_at_gamma_cm-1": [100, 114, 137, 146, 153, 156, 166, 178, 260, 261, 280, 280, 283, 293, 301, 325, 362, 419, 432, 444, 448, 490, 500, 513, 517, 534, 554, 579, 608, 617, 625, 633, 635, 638, 646, 655, 704, 714, 721, 734, 749, 778, 787, 795, 798, 809, 812, 886, 888, 893, 930, 932, 950, 967, 972, 988, 995, 1012, 1045, 1058, 1061, 1064, 1071, 1104, 1114, 1153, 1169, 1219, 1346], "highest_longitudinal_frequency_at_gamma_cm-1": 1348, "frequencies_at_zone_boundary_cm-1": {"q = (1/2, 0, 0)": [79, 79, 84, 84, 118, 118, 137, 137, 158, 158, 213, 213, 270, 270, 286, 286, 307, 307, 351, 351, 419, 419, 436, 436, 511, 511, 524, 524, 551, 551, 573, 573, 617, 617, 629, 629, 643, 643, 707, 707, 714, 714, 738, 738, 784, 784, 802, 802, 810, 810, 890, 890, 911, 911, 942, 942, 973, 973, 993, 993, 1048, 1048, 1061, 1061, 1098, 1098, 1115, 1115, 1165, 1165, 1344, 1344], "q = (0, 1/2, 1/2)": [105, 105, 121, 121, 133, 133, 203, 203, 228, 228, 303, 303, 325, 325, 328, 328, 373, 373, 391, 391, 431, 431, 455, 455, 478, 478, 497, 497, 538, 538, 564, 564, 587, 587, 589, 589, 625, 625, 631, 631, 690, 690, 709, 709, 754, 754, 782, 782, 827, 827, 866, 866, 889, 889, 918, 918, 989, 989, 1071, 1071, 1098, 1098, 1113, 1113, 1140, 1140, 1158, 1158, 1214, 1214, 1219, 1219], "q = (1/2, 1/2, 1/2)": [106, 106, 122, 122, 134, 134, 207, 207, 226, 226, 293, 293, 320, 320, 351, 351, 360, 360, 394, 394, 417, 417, 460, 460, 486, 486, 501, 501, 544, 544, 560, 560, 577, 577, 598, 598, 608, 608, 646, 646, 680, 680, 717, 717, 749, 749, 795, 795, 814, 814, 875, 875, 890, 890, 913, 913, 989, 989, 1072, 1072, 1098, 1098, 1108, 1108, 1144, 1144, 1158, 1158, 1216, 1216, 1217, 1217], "q = (0, 0, 1/2)": [110, 110, 114, 114, 149, 149, 205, 205, 225, 225, 238, 238, 282, 282, 282, 282, 312, 312, 396, 396, 429, 429, 443, 443, 492, 492, 503, 503, 537, 537, 541, 541, 617, 617, 637, 637, 672, 672, 677, 677, 699, 699, 702, 702, 751, 751, 757, 757, 821, 821, 851, 851, 940, 940, 965, 965, 1005, 1005, 1036, 1036, 1041, 1041, 1067, 1067, 1142, 1142, 1183, 1183, 1197, 1197, 1216, 1216], "q = (1/2, 0, 1/2)": [110, 110, 114, 114, 148, 148, 200, 200, 226, 226, 238, 238, 274, 274, 296, 296, 317, 317, 392, 392, 426, 426, 441, 441, 481, 481, 518, 518, 531, 531, 548, 548, 622, 622, 631, 631, 662, 662, 681, 681, 698, 698, 709, 709, 745, 745, 765, 765, 819, 819, 854, 854, 930, 930, 976, 976, 999, 999, 1031, 1031, 1049, 1049, 1065, 1065, 1140, 1140, 1193, 1193, 1202, 1202, 1206, 1206], "q = (0, 1/2, 0)": [114, 117, 120, 125, 135, 142, 179, 194, 200, 234, 238, 244, 249, 293, 300, 317, 343, 354, 392, 407, 411, 417, 429, 433, 442, 453, 456, 529, 545, 547, 565, 579, 601, 609, 635, 638, 662, 667, 674, 685, 703, 705, 720, 738, 742, 760, 786, 791, 802, 818, 896, 900, 911, 913, 941, 972, 972, 998, 1002, 1009, 1012, 1023, 1069, 1102, 1110, 1134, 1168, 1189, 1204, 1205, 1223, 1228], "q = (1/2, 1/2, 0)": [116, 116, 121, 121, 138, 138, 187, 187, 197, 197, 254, 254, 283, 283, 302, 302, 375, 375, 383, 383, 410, 410, 422, 422, 434, 434, 514, 514, 537, 537, 587, 587, 598, 598, 634, 634, 663, 663, 682, 682, 707, 707, 724, 724, 762, 762, 775, 775, 813, 813, 896, 896, 918, 918, 957, 957, 985, 985, 998, 998, 1012, 1012, 1090, 1090, 1123, 1123, 1179, 1179, 1210, 1210, 1222, 1222]}, "dispersion_cm-1": {"(ζ, 0, 0)": {"ζ = 0": [0, 0, 0, 100, 114, 137, 146, 153, 165, 178, 198, 260, 261, 280, 281, 283, 293, 301, 325, 362, 419, 432, 444, 448, 490, 500, 513, 517, 534, 554, 579, 608, 617, 625, 633, 635, 638, 651, 671, 704, 714, 721, 734, 749, 782, 787, 798, 802, 809, 812, 888, 893, 898, 930, 933, 950, 967, 980, 988, 995, 1045, 1058, 1060, 1064, 1071, 1104, 1114, 1135, 1153, 1169, 1342, 1346], "ζ = 1/4*": [44, 45, 66, 98, 107, 135, 143, 147, 159, 170, 200, 242, 264, 276, 285, 285, 299, 303, 338, 359, 418, 428, 438, 442, 501, 511, 515, 515, 546, 551, 571, 606, 613, 619, 625, 633, 639, 648, 690, 707, 712, 719, 734, 746, 782, 785, 799, 802, 809, 811, 888, 892, 902, 923, 936, 948, 969, 977, 990, 995, 1046, 1053, 1060, 1063, 1081, 1107, 1110, 1126, 1159, 1168, 1342, 1346], "ζ = 1/2": [79, 79, 84, 84, 118, 118, 137, 137, 158, 158, 213, 213, 270, 270, 286, 286, 307, 307, 351, 351, 419, 419, 436, 436, 511, 511, 524, 524, 551, 551, 573, 573, 617, 617, 629, 629, 643, 643, 707, 707, 714, 714, 738, 738, 784, 784, 802, 802, 810, 810, 890, 890, 911, 911, 942, 942, 973, 973, 993, 993, 1048, 1048, 1061, 1061, 1098, 1098, 1115, 1115, 1165, 1165, 1344, 1344]}, "(0, ζ, 0)": {"ζ = 0": [0, 0, 0, 100, 114, 146, 153, 156, 166, 176, 178, 260, 261, 280, 280, 283, 293, 304, 325, 362, 419, 432, 444, 448, 490, 500, 513, 518, 534, 558, 579, 608, 617, 628, 633, 635, 638, 646, 655, 704, 714, 727, 734, 749, 778, 795, 798, 809, 812, 841, 886, 888, 928, 930, 932, 966, 972, 988, 995, 1005, 1012, 1045, 1061, 1061, 1071, 1104, 1114, 1153, 1169, 1216, 1219, 1348], "ζ = 1/4*": [91, 95, 116, 117, 133, 135, 154, 159, 209, 219, 232, 233, 257, 266, 271, 289, 295, 338, 366, 388, 410, 417, 433, 461, 475, 484, 493, 504, 537, 549, 570, 590, 594, 619, 641, 641, 651, 660, 677, 681, 708, 729, 745, 754, 758, 778, 785, 795, 803, 816, 887, 891, 915, 924, 946, 969, 971, 991, 1002, 1008, 1010, 1035, 1054, 1092, 1109, 1119, 1133, 1153, 1186, 1212, 1222, 1296], "ζ = 1/2": [114, 117, 120, 125, 135, 142, 179, 194, 200, 234, 238, 244, 249, 293, 300, 317, 343, 354, 392, 407, 411, 417, 429, 433, 442, 453, 456, 529, 545, 547, 565, 579, 601, 609, 635, 638, 662, 667, 674, 685, 703, 705, 720, 738, 742, 760, 786, 791, 802, 818, 896, 900, 911, 913, 941, 972, 972, 998, 1002, 1009, 1012, 1023, 1069, 1102, 1110, 1134, 1168, 1189, 1204, 1205, 1223, 1228]}, "(0, 0, ζ)": {"ζ = 0": [0, 0, 0, 101, 114, 137, 153, 156, 166, 178, 180, 260, 261, 280, 280, 283, 293, 301, 325, 365, 419, 433, 444, 448, 490, 500, 513, 517, 534, 554, 579, 608, 617, 625, 633, 638, 646, 648, 655, 707, 714, 721, 749, 778, 787, 795, 798, 801, 812, 842, 886, 893, 902, 930, 932, 950, 967, 972, 995, 1012, 1044, 1058, 1061, 1064, 1071, 1090, 1104, 1115, 1169, 1219, 1234, 1346], "ζ = 1/4*": [85, 99, 104, 128, 131, 138, 157, 161, 211, 228, 235, 238, 263, 271, 273, 280, 283, 327, 362, 369, 392, 424, 452, 453, 482, 484, 500, 510, 542, 574, 574, 589, 612, 626, 638, 638, 643, 655, 679, 699, 702, 702, 734, 749, 756, 758, 791, 795, 805, 849, 852, 855, 924, 941, 942, 959, 987, 1003, 1018, 1031, 1040, 1044, 1052, 1084, 1094, 1119, 1123, 1148, 1191, 1214, 1226, 1295], "ζ = 1/2": [110, 110, 114, 114, 149, 149, 205, 205, 225, 225, 238, 238, 282, 282, 282, 282, 312, 312, 396, 396, 429, 429, 443, 443, 492, 492, 503, 503, 537, 537, 541, 541, 617, 617, 637, 637, 672, 672, 677, 677, 699, 699, 702, 702, 751, 751, 757, 757, 821, 821, 851, 851, 940, 940, 965, 965, 1005, 1005, 1036, 1036, 1041, 1041, 1067, 1067, 1142, 1142, 1183, 1183, 1197, 1197, 1216, 1216]}}, "density_of_states": {"bin_width_cm-1": 100, "percent_of_modes": [1, 10, 9, 8, 8, 9, 11, 10, 7, 7, 8, 7, 4, 0]}, "mean_frequency_cm-1": 645, "mean_frequency_by_element_cm-1": {"Sr": 131, "B": 847, "O": 603}, "debye_temperature_of_the_mean_frequency_K": 1237, "widest_gap_cm-1": 0, "zero_point_energy_meV_per_atom": 119.9, "vibrational_free_energy_meV_per_atom": {"50 K": 120, "100 K": 119, "200 K": 115, "298 K": 107, "600 K": 57, "1000 K": -56}, "vibrational_entropy_J_per_K_mol_atoms": {"50 K": 0.4, "100 K": 1.9, "200 K": 5.8, "298 K": 10.0, "600 K": 21.6, "1000 K": 32.6}, "isochoric_heat_capacity_J_per_K_mol_atoms": {"50 K": 1.1, "100 K": 3.5, "200 K": 8.4, "298 K": 12.7, "600 K": 20.0, "1000 K": 22.9}, "isochoric_specific_heat_at_298_K_J_per_g_K": 0.628, "mean_on_site_force_constant_N_per_m": {"Sr": 106, "B": 510, "O": 419}, "rms_displacement_along_one_axis_at_298_K_Å": {"Sr": 0.077, "B": 0.058, "O": 0.062}, "rms_displacement_along_one_axis_at_0_K_Å": {"Sr": 0.04, "B": 0.048, "O": 0.048}, "rms_displacement_by_axis_at_298_K_Å": {"Sr": {"a": 0.077, "b": 0.08, "c": 0.073}, "B": {"a": 0.058, "b": 0.058, "c": 0.058}, "O": {"a": 0.061, "b": 0.064, "c": 0.062}}}, "measured": ["Measured: standard entropy 144.3 J/(mol K) (orthorhombic, 298 K)."], "ground_state": {"method": "r²SCAN", "program": "dft", "energy_above_hull_meV_per_atom": 0, "magnetic_order": "none"}, "notes_on_the_results": {"notes": ["The zone's boundary is listed only where a wave doubles the cell. The softest mode there has 62% of its kinetic energy on Sr, 27% on O and 10% on B, and moves the atoms mostly along b. Sr moves furthest.", "The spectrum has no gap wider than 6 cm⁻¹."]}, "run_times": {"this_property": ["r²SCAN single point (24 atoms, 64 k-points): 21 s on 4 vCPUs (AMD EPYC).", "r²SCAN single point, 171 runs: from 6 s (24 atoms, 64 k-points) to 30 s (48 atoms, 32 k-points) on 16 vCPUs, summing to 40 min.", "r²SCAN single point, 74 runs (96 atoms, 16 k-points): 14 to 68 s each on 16 vCPUs, summing to 49 min.", "r²SCAN DFPT permittivity and Born charges with their ground state (24 atoms, 60 k-points, further k-points of its own for the field's response): 10 s on 16 vCPUs (AMD EPYC).", "phonopy, phonon spectrum and thermal properties from given force constants (24 atoms): 6 s on 4 vCPUs (AMD EPYC).", "phonopy, phonon density of states from given force constants (24 atoms): 4 s on 4 vCPUs (AMD EPYC).", "phonopy, phonon dispersion from given force constants (24 atoms): 2 s on 4 vCPUs (AMD EPYC).", "Together these used 24 vCPU-hours."]}}